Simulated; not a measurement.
{"formula": "ScCrPt6", "space_group": "P4/mmm", "property": "electric field gradients and quadrupole couplings", "method": {"name": "r²SCAN", "program": "dft", "known_error": "These runs use the DFT code's usual PAW data, as the ground state did."}, "notes": ["The gradients are for atoms at rest. Vzz is the tensor's principal value of largest size. A coupling is the size of eQVzz/h, for the isotope's tabulated quadrupole moment Q (Stone, IAEA, INDC(NDS)-0833, 2021). A site's number counts its element's sites in the structure's order.", "Spin–orbit coupling is left out, which can move the gradients at and beside Pt. In our tests it moved some heavy elements' by next to nothing, and Bi's in Bi₂Se₃ by over half.", "The gradients are those of the magnetic state, whose order, uneven filling of the orbitals or slight distortion can give a site a gradient or an asymmetry that the structure's symmetry forbids. Where it makes a site's atoms differ, the largest is given. An NQR line leaves out the hyperfine field of that order, which would split it.", "The remaining notes are on the crystal's structure and ground state.", "r²SCAN puts the magnetic metals Cr, Fe and Co too low in energy beside many of their compounds, so one that has been made can seem unstable, most of all where that element is among its competing phases.", "r²SCAN can give a metal moments that are too large, or that the real one lacks, and can choose the wrong order."], "caution": "Some of these results are doubtful; see the notes after them.", "structure": {"cell": {"a": 3.932, "c": 7.928}, "sites": [["Sc", "1a", 0, 0, 0], ["Cr", "1b", 0, 0, 0.5], ["Pt", "1c", 0.5, 0.5, 0], ["Pt", "1d", 0.5, 0.5, 0.5], ["Pt", "4i", 0, 0.5, 0.2542]], "relaxed_in": "r²SCAN", "starting_structure": "a calculated one from the Alexandria database"}, "values": {"sites": {"Sc": {"Vzz_1e21_V_per_m2": -0.31, "asymmetry": 0.0, "isotope": "45Sc", "quadrupole_coupling_size_MHz": 1.63, "highest_NQR_line_MHz": 0.35}, "Cr": {"Vzz_1e21_V_per_m2": -1.6, "asymmetry": 0.0, "isotope": "53Cr", "quadrupole_coupling_size_MHz": 5.79, "highest_NQR_line_MHz": 2.89}, "Pt1": {"Vzz_1e21_V_per_m2": -11.9, "asymmetry": 0.0, "Vzz_axis": "along c"}, "Pt2": {"Vzz_1e21_V_per_m2": -1.6, "asymmetry": 0.0, "Vzz_axis": "along c"}, "Pt3": {"Vzz_1e21_V_per_m2": -4.53, "asymmetry": 0.47, "Vzz_axis": "at right angles to c"}}}, "ground_state": {"method": "r²SCAN", "program": "dft", "energy_above_hull_meV_per_atom": 17, "magnetic_order": "antiferromagnetic"}, "notes_on_the_results": {"notes": ["At Pt2, a coarser mesh of k-points changes the gradient by 7%.", "At Pt3, a coarser mesh of k-points changes the gradient by 5%.", "By Löwdin's projections in the DFT code, Pt1's d orbitals hold 8.98 electrons, and dxy + dx²−y² − (dxz + dyz)/2 − dz² is +0.08, with z along the axis of Vzz; Pt2's d orbitals hold 8.96 electrons, and dxy + dx²−y² − (dxz + dyz)/2 − dz² is +0.06, with z along the axis of Vzz; Pt3's d orbitals hold 8.97 electrons, and dxy + dx²−y² − (dxz + dyz)/2 − dz² is +0.07, with z along the axis of Vzz. These counts move charge from anions to cations, so they compare only between sites with like neighbours, and to about 0.03 electron. A positive imbalance makes Vzz more positive, but uneven p orbitals, which aren't counted, often outweigh it.", "The gradient at Pt1, Pt2 and Pt3 is what is left of large parts that cancel.", "At Sc and Cr, a coarser mesh of k-points may change the gradient by up to a quarter, or by 0.04 × 10²¹ V/m² where it is small.", "We haven't compared a gradient at Pt1, Pt2 and Pt3 with measurement, so the known error doesn't cover it."]}, "run_times": {"this_property": ["r²SCAN single point with electric field gradients (16 atoms, 768 k-points, spin-polarised): 89 s on 16 vCPUs (Intel Xeon).", "r²SCAN single point with electric field gradients on a coarser k-mesh as a check (16 atoms, 392 k-points, spin-polarised): 3.6 min on 4 vCPUs (Intel Xeon).", "r²SCAN single point (16 atoms, 392 k-points, spin-polarised): 38 s on 16 vCPUs (AMD EPYC).", "Together these used 48 vCPU-minutes."]}}